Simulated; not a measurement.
{"property": "adsorption energy", "adsorbate": "Br", "adsorbate_name": "bromine atom", "adsorbate_formula": "Br", "surface": "bare Mo(110)", "series": ["Adsorption of single atoms on bare Mo(110), changing the element", "Adsorption of Br on the close-packed faces of bare metals, changing the metal", "Adsorption of Br on the metals, nitrides and oxides that meet in selective deposition, changing the surface"], "definition": "The energy of the slab with one adsorbate, less those of the relaxed clean slab and the free adsorbate, so that a negative one means binding. It has no zero-point, thermal or spin–orbit term.", "method": "Plane-wave PAW DFT, with a dipole correction and Gaussian smearing of 0.2 eV, extrapolated to none. r²SCAN+rVV10 relaxed the slabs at a cutoff of 570 eV with a Γ-centred 3×3 mesh. rev-vdW-DF2, vdW-DF2 and RPBE each relaxed the lowest structure and its references again, with no search of its own (so a looser form may be lower in it) and with the slab scaled to its own lattice, at 510 eV (570 for vdW-DF2). The free adsorbate is in a box, at Γ with 0.01 eV of smearing. The DFT code's cutoffs are the middle of a smooth edge, and its single points have its search for lower electronic states. The slab's runs have no spin, and that with the adsorbate was tested for a magnetic state.", "slab": "The slab was cut from the bulk crystal, with 4 atomic layers. The lowest 2 are held at the bulk's places. Its cell has 64 Mo, and one adsorbate on one side, which is 0.89 per nm².", "search": "The learned potential PET-MAD with D3 and another learned potential proposed poses from 128 starts and 8 further moves. DFT took a few steps in 4 trials, and went on to relax 2. The search didn't look for reactions with the surface or for sites beneath it, which may lie lower. Starts were put in contact, so a barrier may lie between the gas and a structure here.", "known_errors": "Against 21 measured energies of atoms, CH₃, CO and NO on late transition metals, most at a higher coverage than ours, r²SCAN+rVV10 failed our check. It missed them by 0.55 eV on average (23% of their mean), always binding too strongly, and changes between like cases by 0.14 eV (38%). The other methods' errors in the energies were 20% in rev-vdW-DF2, 8% in vdW-DF2 and 8% in RPBE. For CO and NO alone r²SCAN+rVV10's error was 51%, and it put CO on another site on 4 of 5 metals where it is measured on top. None of those adsorbates had Br. Against the RPA on its own structures, on Cu, Ru, Mo and TiN, r²SCAN+rVV10 bound molecules more strongly by 0.42 eV on average (44%, in 38 cases), and atoms and radicals by 0.45 eV (12%, in 17). rev-vdW-DF2 did so by 21% and 13%. In 70 random cases, two searches that were at least as thorough as this one differed by over 0.05 eV in five (by up to 1.2 eV, or about 50%), and in a sixth only one of them found a minimum with the molecule whole. So a lower structure is missed in a few per cent or more. In 25 cases, 1.3 to 2 times the area moved the energy by 0.02 eV on average (1%), and 0.19 at most. On ten metallic faces two more held layers moved CO's and O's energies by 0.06 eV on average (2%), and by 0.13 at most.", "adsorption_energy_eV": {"r²SCAN+rVV10": -4.24, "rev-vdW-DF2": -4.06, "vdW-DF2": -3.5, "RPBE": -3.49}, "the_same_from_half_of_Br2_eV": {"r²SCAN+rVV10": -3.07, "rev-vdW-DF2": -2.82, "vdW-DF2": -2.45, "RPBE": -2.37}, "in_r²SCAN+rVV10": {"geometry": {"about": "A bond here is a distance within 0.4 Å of the sum of two covalent radii, or 0.3 Å with H.", "binding": "It is bonded to 3 Mo of the surface, in a hollow with no atom of the next layer beneath it.", "bonds_to_the_surface": {"adsorbate Br to surface Mo": {"ang": [2.65, 2.7, 2.7], "bond_index_ICOBI": [0.34, 0.3, 0.3]}}, "height_of_its_lowest_Br_over_the_outermost_Mo_ang": 2.1, "largest_move_in_the_slab_but_for_H_ang": {"Mo": 0.09}, "shortest_distance_to_its_periodic_images_ang": 10.89}, "parts_of_the_energy_eV": {"straining_the_slab": 0.08, "joining_the_two_in_those_shapes": -4.32}, "rVV10's_term_within_the_whole_eV": -0.22, "bader_charges_e": {"net_on_the_adsorbate's_atoms": -0.56, "at_its_closest_bonds_before_and_after": {"surface Mo": [-0.07, 0.12]}}, "work_function_clean_and_covered_eV": [4.74, 4.62], "d_band_centre_of_the_clean_site_from_the_fermi_level_eV": {"Mo": -0.22}, "moments_muB": {"free_adsorbate": 1.0, "clean_slab": 0.0, "slab_with_the_adsorbate": 0.0, "of_which_on_the_adsorbate_by_hirshfeld": 0.0}, "vibrations": {"about": "Harmonic and unscaled. The slab is fixed but for atoms bonded to the adsorbate (unless 6.5 or more times as heavy as their partner), so some modes are partly the slab's. The zero-point change is with all of it fixed. The adsorbed list has only modes with over 12% of their kinetic energy on the adsorbate. Modes against the surface are rough, and those under 100 cm⁻¹ aren't listed.", "adsorbed_per_cm": [217], "change_of_zero_point_energy_on_adsorption_eV": 0.02}, "structure": {"about": "In Å, from the slab's nearest atom, with z along the outward normal.", "cell_ang": [[10.891, 0.0, 0.0], [-3.63, 10.268, 0.0], [0.0, 0.0, 24.0]], "adsorbate": ["Br -1.36 0.96 2.06"], "nearest_atoms_of_the_slab": ["Mo 0.00 0.00 0.00", "Mo -2.82 0.06 -0.02", "Mo -1.00 2.64 -0.02", "Mo -3.76 2.66 -0.04", "Mo -1.88 -2.53 -0.06", "Mo 1.76 2.62 -0.06", "Mo -1.88 1.33 -2.17", "Mo 0.83 -2.52 -0.04", "Mo 2.65 0.06 -0.04", "Mo -1.88 5.17 -0.05"]}}, "as_the_other_functionals_relaxed_it": {"rev-vdW-DF2": {"lattice_longer_by_percent": 0.1, "bond_from_its_Br_to_Mo_ang": 2.65}, "vdW-DF2": {"lattice_longer_by_percent": 2.7, "bond_from_its_Br_to_Mo_ang": 2.74}, "RPBE": {"lattice_longer_by_percent": 1.0, "bond_from_its_Br_to_Mo_ang": 2.68}}, "orbital_levels_from_the_vacuum_eV": {"about": "An empty level within 1.2 eV of the vacuum is left out.", "r²SCAN+rVV10": {"free_adsorbate": {"highest_filled": -7.73, "lowest_empty": -6.78}}}, "runs_below": "They are those on the slab with its adsorbate, and any that ran out of memory. The references' had like inputs, and are left out with their warnings. The first steps were stopped after six on purpose, which the DFT code can call a failure.", "run_times": ["relaxations with a learned potential, and not DFT (65 atoms): 5 s on one shared H100.", "search for poses with the learned potential PET-MAD-S 1.6.0 and D3 (65 atoms): 203 s on 16 vCPUs (AMD EPYC).", "r²SCAN+rVV10 first steps from several poses in the DFT code (65 atoms): 1,915 s on 8 vCPUs (Intel Xeon).", "r²SCAN+rVV10 relaxation (65 atoms): 384 s on 8 vCPUs (Intel Xeon).", "r²SCAN+rVV10 forces at displaced structures, for vibrations, in the DFT code (65 atoms): 2,200 s on 8 vCPUs (AMD EPYC).", "r²SCAN+rVV10 single point (65 atoms): 1,941 s on 16 vCPUs (Intel Xeon).", "rev-vdW-DF2 relaxation (65 atoms): 177 s on 8 vCPUs (AMD EPYC).", "rev-vdW-DF2 single point (65 atoms): 90 s on 8 vCPUs (AMD EPYC).", "vdW-DF2 relaxation (65 atoms): 399 s on 8 vCPUs (Intel Xeon).", "vdW-DF2 single point (65 atoms): 173 s on 8 vCPUs (Intel Xeon).", "RPBE relaxation (65 atoms): 161 s on 8 vCPUs (Intel Xeon).", "RPBE single point (65 atoms): 91 s on 8 vCPUs (AMD EPYC)."]}